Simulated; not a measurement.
{"formula": "NbAg4Zn5", "space_group": "P4/mmm", "property": "optical response and colour of a metal", "method": {"name": "r²SCAN", "program": "dft", "known_error": "In our tests on 21 metals, its reflectance near 633 nm missed the measured one by 4 percentage points in the median, but by 19 to 28 in copper, TiN and AuAl₂, and in an earlier test by 38 in VN."}, "notes": ["The spectrum is that of independent particles, without local fields or spin–orbit coupling. The free electrons' damping isn't calculated, but taken as 0.1 eV. The transitions between bands are smeared by 0.1 eV, and their lifetimes, which would smooth peaks and dips, are left out.", "A reflectance is a flat surface's at normal incidence, and the colour is that of its mirror reflection in daylight. They and ε are means over polarisations. The film is free-standing and has that mean ε, and the sunlight is AM1.5G. The sphere is far smaller than the wavelength, and a value for a range is a mean over photon energy. The dip is the lowest clear local minimum from 390 to 750 nm, and its place is only rough.", "r²SCAN puts the filled d bands of Ag too high, so any transitions from them begin too low, in a true metal by some tenths of an eV.", "The lowest plasmon is taken as the first energy at which ε₁ rises through zero with an ε₂ under 2, or under 5 if that zero is sharp. The strongest peak of energy loss can lie far higher. Over 8 eV ε₁ often grazes zero, so the plasmon can be many eV wide, and another zero could have counted. Its energy hasn't been tested against measurement."], "structure": {"cell": {"a": 2.894, "c": 18.629}, "sites": [["Nb", "1a", 0, 0, 0], ["Ag", "2g", 0, 0, 0.2029], ["Ag", "2g", 0, 0, 0.4007], ["Zn", "1d", 0.5, 0.5, 0.5], ["Zn", "2h", 0.5, 0.5, 0.1038], ["Zn", "2h", 0.5, 0.5, 0.3015]], "relaxed_in": "r²SCAN", "starting_structure": "a calculated one from the Alexandria database"}, "values": {"unscreened_plasma_energy_of_free_electrons_eV": 6.58, "least_unscreened_plasma_energy_over_polarisations_eV": 5.55, "polarisation_of_plasmon_and_onset": "across c", "lowest_plasmon_eV": 11.76, "interband_onset_eV": null, "reflectance_percent": {"450 nm": 59, "550 nm": 63, "633 nm": 60, "650 nm": 62}, "permittivity_at_633_nm": {"ε1": -7.0, "ε2": 16}, "dip_in_reflectance": {"wavelength_nm": 610, "reflectance_percent": 59}, "interband_ε2": {"0.5 eV": 92, "0.75 eV": 57, "1 eV": 29, "1.25 eV": 19, "1.5 eV": 16, "2 eV": 16, "3 eV": 11, "5 eV": 5.7}, "plasmonic_quality_−ε1/ε2_at_633_nm": 0.45, "colour_CIELAB": {"L*": 83, "a*": -5, "b*": 2, "C*": 5}, "sunlight_absorbed_by_an_opaque_piece_percent": 27, "daylight_through_a_10_nm_film_percent": 23, "width_of_hyperbolic_range_eV": 0.0, "absorption_of_a_small_sphere_in_water_um2_per_um3": {"400 to 700 nm": 18, "700 to 1350 nm": 3.7}, "mean_interband_ε2_from_800_to_2500_nm": 38}, "ground_state": {"method": "r²SCAN", "program": "dft", "energy_above_hull_meV_per_atom": 53, "magnetic_order": "none"}, "notes_on_the_results": {"notes": ["The free electrons' plasma energy is 6.58 eV (7.0 across c and 5.5 along c). The plasmon is given for light polarised across c, where the crystal conducts best. With the transitions between bands, the lowest plasmon lies at 11.76 eV, where that polarisation's ε₁ rises through zero and ε₂, with the free electrons' part, is 1.4.", "Up to 8 eV, the mean ε₂ of the transitions between bands has a local peak of 18 at 2.2 eV. For light polarised across c, the ε₂ of the transitions between bands is already over 1 at 0.3 eV, the lowest energy that is looked at, so no onset is given. A clear window, in which it stays under 1 just above the plasmon, is looked for only where the plasmon lies under 5 eV.", "At 633 nm, depending on the polarisation, it reflects 59% across c and 62% along c, a contrast of 2 points by the unrounded values.", "The absorption of a small sphere of it in water has no strong, clear peak between 0.5 and 5 eV, but rises to 93 μm² per μm³ by 5 eV. The sphere's plasmon needs ε₁ near −3.5 and a small ε₂."]}, "run_times": {"this_property": ["r²SCAN single point with independent-particle optics (10 atoms, 484 k-points, 242-point k-mesh for the optics, 130 bands, k·p interpolation between the k-points): 1.7 min on 4 vCPUs (AMD EPYC)."]}}